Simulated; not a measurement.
{"formula": "Rb2Sb4S7", "space_group": "P2_1/c", "property": "relaxed structure and formation energy", "method": {"name": "r²SCAN+rVV10", "program": "dft"}, "notes": ["A learned potential took the relaxation's first steps, and DFT finished it. No distortion of lower symmetry was looked for, except any that an order of spins or orbitals brings, so the crystal may be unstable against one.", "The values with spin–orbit coupling rest on a further run, with no atom moved. All the others leave it out.", "The hull is built from a list of measured and predicted phases of these elements, in the same method. Most of those were relaxed by a learned potential and then loosely by DFT, which in a few left the potential's cell as it was.", "A label such as Sb1 counts that element's sites, in the structure's order.", "The formation energy is relative to bcc Rb, rhombohedral Sb and orthorhombic S₈.", "A real form can lie above another if it is made at high pressure or temperature. DFT can also misrank two forms, as r²SCAN puts rutile above anatase, and hcp Co above bcc.", "The gap in r²SCAN+rVV10 is typically 20 to 30% too narrow, by our tests."], "structure": {"cell": {"a": 7.079, "b": 12.321, "c": 10.706, "beta": 128.38}, "sites": [["Rb", "4e", 0.1465, 0.0637, 0.3509], ["Sb", "4e", 0.3296, 0.1549, 0.0511], ["Sb", "4e", 0.4063, 0.6362, 0.6522], ["S", "2a", 0, 0, 0], ["S", "4e", 0.1723, 0.2284, 0.6494], ["S", "4e", 0.3188, 0.7003, 0.8261], ["S", "4e", 0.382, 0.5375, 0.2168]], "relaxed_in": "r²SCAN+rVV10", "before_relaxation": {"source": "a measured one from the Crystallography Open Database", "space_group": "P2_1/c", "cell": {"a": 7.169, "b": 12.207, "c": 10.685, "beta": 127.88}, "sites": [["Rb", "4e", 0.1414, 0.0614, 0.3535], ["Sb", "4e", 0.3301, 0.1529, 0.0496], ["Sb", "4e", 0.4024, 0.64, 0.6501], ["S", "2a", 0, 0, 0], ["S", "4e", 0.1838, 0.2322, 0.6548], ["S", "4e", 0.3144, 0.6986, 0.8238], ["S", "4e", 0.3879, 0.5349, 0.226]]}}, "values": {"formation_energy_eV_per_atom": -0.664, "energy_above_hull_meV_per_atom": 6, "cohesive_energy_eV_per_atom": 3.31, "band_gap_eV": 1.46, "gap_is_direct": false, "least_direct_gap_eV": 1.51, "density_g_per_cm3": 4.0, "volume_Å3_per_atom": 28.15, "magnetic_order": "none", "formation_energy_with_spin_orbit_eV_per_atom": -0.657, "band_gap_with_spin_orbit_eV": 1.43, "least_direct_gap_with_spin_orbit_eV": 1.49, "dimensions_of_bonding": 3, "is_polar": false, "nearest_neighbours_Å": {"Sb–S": 2.42, "Rb–S": 3.31}, "neighbours": {"Rb": "9 S at 3.31 to 3.89 Å and 1 Sb at 3.85 Å [1 more S at 4.25 Å]", "Sb1 and Sb2": "4 S at 2.42 to 2.82 Å [SbS₄, all to one side, with angles of 82 to 166°]", "S1": "4 Sb (2 at 2.79 and 2 at 2.82 Å) and 2 Rb at 3.31 Å", "S2": "2 Sb at 2.42 and 2.61 Å (91° apart) and 2 Rb at 3.43 and 3.69 Å", "S3": "2 Sb at 2.43 and 2.65 Å (89° apart) and 3 Rb (1 at 3.54, 1 at 3.59 and 1 at 3.89 Å)", "S4": "2 Sb at 2.48 and 2.49 Å (96° apart) and 3 Rb (1 at 3.36, 1 at 3.40 and 1 at 3.84 Å)"}, "shortest_distances_of_other_pairs_Å": {"Sb–Sb": 3.58}, "lowest_mixture_of_other_formulas": [{"formula": "RbSb5S8", "space_group": "Pc", "share_of_atoms": 0.538, "formation_energy_eV_per_atom": -0.49, "structure_is_by_analogy": true}, {"formula": "RbSbS2", "space_group": "P-1", "share_of_atoms": 0.462, "formation_energy_eV_per_atom": -0.873, "structure_is_from": "the Materials Project"}], "energy_above_that_mixture_meV_per_atom": 3}, "measured": ["Measured at an unlisted temperature: a = 7.169 Å, b = 12.207 Å, c = 10.685 Å and β = 127.88° (Sheldrick and Häusler, Zeitschrift für anorganische und allgemeine Chemie 557, 105, 1988; COD 1539338). The relaxed volume is 0.8% smaller. In the measured cell, the relaxed fractional coordinates put every atom within 0.09 Å of its measured place.", "Measured: volume 28.39 Å³/atom (diffraction)."], "notes_on_the_results": {"notes": ["Through its 4 S, each Sb shares edges with 2 Sb, and corners with 2 Sb (Sb–S–Sb 98 to 180°). That count leaves out Rb.", "The crystal lies 6 meV per atom above another structure of this formula, one built by analogy with a form of K₂Sb₄S₇, in space group C2/c. That structure has a formation energy of −0.670 eV per atom and 28.2 Å³ per atom, and is listed with 26 atoms in its primitive cell. On its own mesh of k-points, that structure's gap is 1.7 eV in r²SCAN+rVV10.", "The relaxed crystal is itself among the listed phases, one from the Materials Project, and the Materials Project or the COD lists a sample in its space group.", "No moments survive from a start with parallel spins.", "The band gap is indirect, from a point near k = (0.33, 0, −0.71) to the zone-boundary point k = (0.5, 0, 0). At their nearest, the two edges' k-points lie 0.18 Å⁻¹ apart. The least direct gap lies at the zone-boundary point k = (0.5, 0, 0). Here k is in the reciprocal axes of the conventional cell."], "on_the_method": {"known_error": "On compounds with a large volume per atom in our tests, it missed measured formation enthalpies by 0.06 eV per atom and volumes by 1.7% on average. Its competing phases and elements may have used any of our builds. Put on one zero, their energies agreed within 0.13 meV per atom in nine of ten, but about one magnetic run in fifty ended in another state."}}, "run_times": {"relaxation_and_ground_state": ["r²SCAN+rVV10 single point, 2 runs (26 atoms, 12 k-points): 13 s and 62 s (spin-polarised) on 4 vCPUs (Intel Xeon 6975P-C).", "r²SCAN+rVV10 single point (26 atoms, 60 k-points): 15 s on 16 vCPUs (Intel Xeon).", "r²SCAN+rVV10 relaxation (26 atoms, 12 k-points, 8 steps): 35 s on 4 vCPUs (Intel Xeon 6975P-C).", "r²SCAN+rVV10 single point with band energies (26 atoms, 16 k-points, bands at 52 k-points): 13 s on 16 vCPUs (AMD EPYC).", "r²SCAN+rVV10 single point with band energies (26 atoms, 16 k-points, bands at 21 k-points): 37 s on 4 vCPUs (Intel Xeon 6975P-C).", "r²SCAN+rVV10+SOC single point with band energies (26 atoms, 12 k-points, bands at 12 k-points): 4 s on one H100 GPU.", "Together these used 17 vCPU-minutes and 4 s of an H100."]}}